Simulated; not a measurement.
{"formula": "Nb4CoNi", "space_group": "P4/mcc", "property": "electric field gradients and quadrupole couplings", "method": {"name": "r²SCAN", "program": "our DFT code", "known_error": "In our tests on 74 crystals, 83 quadrupole couplings of various elements lay typically 10% from the measured ones, and within 25% four times in five, though small ones can be far off."}, "notes": ["The gradients are for atoms at rest. Vzz is the tensor's principal value of largest size. A coupling is the size of eQVzz/h, for the isotope's tabulated quadrupole moment Q (Stone, IAEA, INDC(NDS)-0833, 2021).", "The gradient at Ni is less sure than the known error says. In our repeats of gradients over 0.3 × 10²¹ V/m² that passed our other checks, our DFT code's and VASP's sizes differed by over a quarter at 17 of 48 sites of Ni and 12 of 44 of Ir, against 4% of all others."], "caution": "Some of these results are doubtful; see the notes after them.", "values": {"sites": {"Nb": {"Vzz_1e21_V_per_m2": -4.57, "asymmetry": 0.92, "Vzz_axis": "at right angles to c", "isotope": "93Nb", "quadrupole_coupling_size_MHz": 35.4, "highest_NQR_line_MHz": 5.47}, "Co": {"Vzz_1e21_V_per_m2": 0.75, "asymmetry": 0.0, "isotope": "59Co", "quadrupole_coupling_size_MHz": 7.59, "highest_NQR_line_MHz": 1.63}, "Ni": {"Vzz_1e21_V_per_m2": 2.39, "asymmetry": 0.0, "isotope": "61Ni", "quadrupole_coupling_size_MHz": 9.35, "highest_NQR_line_MHz": 4.67}}}, "structure": {"cell": {"a": 6.145, "c": 4.926}, "sites": [["Nb", "8m", 0.1564, 0.3379, 0], ["Co", "2a", 0, 0, 0.25], ["Ni", "2c", 0.5, 0.5, 0.25]], "relaxed_in": "r²SCAN", "starting_structure": "a calculated one from the Alexandria database"}, "ground_state": {"method": "r²SCAN", "program": "our DFT code", "energy_above_hull_meV_per_atom": 0, "magnetic_order": "none"}, "notes_on_the_results": {"notes": ["By Löwdin's projections, Nb's d orbitals hold 4.35 electrons, and dxy + dx²−y² − (dxz + dyz)/2 − dz² is +0.01, with z along the axis of Vzz. These counts move charge from anions to cations, so they compare only between sites with like neighbours, and to about 0.03 electron. A positive imbalance makes Vzz more positive, but uneven p orbitals, which aren't counted, often outweigh it.", "At Co and Ni, a coarser mesh of k-points may change the gradient by up to a quarter, or by 0.04 × 10²¹ V/m² where it is small.", "Where the asymmetry is near 1, Vzz's sign and axis say little."]}, "run_times": {"this_property": ["Our DFT code, r²SCAN single point with electric field gradients (12 atoms, 1,008 k-points): 10 s on 16 vCPUs (Intel Xeon).", "Our DFT code, r²SCAN single point with electric field gradients (12 atoms, 448 k-points): 24 s on 4 vCPUs (AMD EPYC).", "Our DFT code, r²SCAN single point (12 atoms, 448 k-points): 32 s on 4 vCPUs (AMD EPYC).", "Together these used 6.4 vCPU-minutes."]}}